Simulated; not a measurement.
{"formula": "CuMoTeO6", "space_group": "P-42_1m", "property": "orbital make-up of the electronic states", "method": {"name": "r²SCAN+U+rVV10 (U = 3 eV on Cu and 2.7 eV on Mo), with Löwdin's projections of the states", "program": "our DFT code", "known_error": "In our tests on eleven compounds of Cr to Ni, VASP's U, which acts on other orbitals than our DFT code's, gave the d states 1 to 9 points more of the valence edge, in one made the lowest empty state another band's, and moved the d states' centre up by up to 0.4 eV and the anion's p down by up to 0.6 in the five where those were compared, while another choice of orbitals often changes a share by 10 to 60% of itself."}, "notes": ["Our DFT code projects the states on free atoms' orbitals, made orthogonal by Löwdin's method, and our own script averages over energy, so counts and shares are approximate.", "A shell's centre is the mean energy of the middle 80% of its filled states, over all its element's atoms, and its marks are the means around their 10% and 90% points. Its count includes its share of the bonds, so a formally empty shell has one too.", "What a shell has below the lowest energy that is counted, as in the 2s bands of N, O and F, is left out, so its count can be short.", "Energies are from the valence-band top, and states are counted down to −12 eV, or −17 for Te 5s. A shell may have gaps between its marks, so its centre is a mean and needn't be a level. Weight in a distant band can pull a mark far out, and the centre too.", "The U lowers the filled states of the shell that it acts on and raises the empty ones, so these figures depend on its size.", "The shares of the highest filled and the lowest empty state are means over any states that are degenerate with them. Those within 0.3 eV can differ, since a flatter band nearby can outweigh that state.", "The rest of the states lies in shells that aren't named, such as most elements' outer s, or in no orbital, as between the atoms. Most metals' empty p shells aren't projected on, so their neighbours' counts and shares take in part of that weight.", "These states are calculated without spin–orbit coupling, which would split Te 5p.", "The remaining notes are on the crystal's structure and ground state.", "In our tests on ten oxides and oxychlorides of divalent Cu, the gap in r²SCAN with a U missed measured ones by 0.4 eV on average, and was from 1.0 too narrow to 0.4 too wide.", "r²SCAN+U+rVV10 can choose the wrong magnetic order, or give one to a crystal that really has none."], "caution": "The crystal's structure or ground state is in some doubt; see the notes after the results.", "structure": {"cell": {"a": 5.136, "c": 8.761}, "sites": [["Cu", "2a", 0, 0, 0], ["Mo", "2c", 0, 0.5, 0.3161], ["Te", "2c", 0, 0.5, 0.7578], ["O", "4e", 0.1907, 0.6907, 0.4313], ["O", "4e", 0.2824, 0.7824, 0.7923], ["O", "4e", 0.3033, 0.8033, 0.0959]], "relaxed_in": "r²SCAN+U+rVV10 (U = 3 eV on Cu and 2.7 eV on Mo)", "starting_structure": "a calculated one from the Open Quantum Materials Database"}, "values": {"filled_shells": {"Cu 3d": {"electrons_per_atom": 9.1, "centre_eV": -3.44, "lower_mark_eV": -5.4, "upper_mark_eV": -1.3}, "Mo 4d": {"electrons_per_atom": 3.4, "centre_eV": -4.15, "lower_mark_eV": -5.9, "upper_mark_eV": -2.3}, "Te 5s": {"electrons_per_atom": 1.4, "centre_eV": -7.8, "lower_mark_eV": -10.1, "upper_mark_eV": -0.3}, "Te 5p": {"electrons_per_atom": 1.8, "centre_eV": -4.45, "lower_mark_eV": -6.4, "upper_mark_eV": -0.9}, "O 2p": {"electrons_per_atom": 4.9, "centre_eV": -2.8, "lower_mark_eV": -5.6, "upper_mark_eV": -0.8}}, "shares_within_0.3_eV_of_the_valence_band_top_percent": {"O 2p": 71, "Te 5s": 13, "Te 5p": 9, "Mo 4d": 2, "Cu 3d": 2, "the rest": 3}, "shares_within_0.3_eV_of_the_conduction_band_bottom_percent": {"Cu 3d": 73, "O 2p": 19, "Te 5p": 3, "Mo 4d": 1, "the rest": 4}, "shares_of_the_highest_filled_state_percent": {"O 2p": 69, "Te 5s": 15, "Te 5p": 12, "Cu 3d": 1, "the rest": 3}, "shares_of_the_lowest_empty_state_percent": {"Cu 3d": 75, "O 2p": 13, "Te 5p": 5, "Mo 4d": 2, "the rest": 5}, "other_spins_edge_below_the_valence_band_top_eV": 0.02, "other_spins_edge_above_the_conduction_band_bottom_eV": 1.79, "top_and_bottom_have_opposite_spins": false}, "ground_state": {"method": "r²SCAN+U+rVV10", "program": "our DFT code", "energy_above_hull_meV_per_atom": 58, "magnetic_order": "ferromagnetic", "kind_of_order_is_decided_in_this_method": false}, "notes_on_the_results": {"notes": ["The remaining notes are on the crystal's structure and ground state.", "The magnetic order is undecided, since the lowest states are too close to rank with confidence.", "The electrons with a U may settle in several states, and this is the lowest that a search found in this cell."]}, "run_times": {"this_property": ["Our DFT code, r²SCAN+U+rVV10 single point with density of states (18 atoms, 75 k-points, 847-point k-mesh for the density of states, spin-polarised): 64 s on 16 vCPUs (AMD EPYC)."]}}